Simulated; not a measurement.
{"formula": "MnCr2MoO8", "space_group": "Cmmm", "property": "magnetic ground state among collinear orders", "method": {"name": "r²SCAN+U (U = 1.7 eV on Mn, 1 eV on Cr and 2.7 eV on Mo)", "program": "dft", "known_error": "On oxides and halides with a U in our tests, it told rightly whether a magnet has a net moment or is an antiferromagnet in 158 of 184, missed measured ordered moments by 0.3 μB on average, and gave an order to 10 of 11 that really have none. Its competing phases and elements may have used one too. Put on one zero, their energies agreed within 0.13 meV per atom in nine of ten, but about one magnetic run in fifty ended in another state."}, "notes": ["The moments are spins alone, and a site's is that within a sphere whose radius is about 0.4 of its atom's shortest bond. That holds only a third to three quarters of a 4d or 5d ion's spin.", "A label such as O1 counts that element's sites, in the structure's order.", "The polarisation is averaged over about 0.1 eV."], "caution": "Some of these results are doubtful; see the notes after them.", "structure": {"cell": {"a": 6.33, "b": 6.382, "c": 5.951}, "sites": [["Mn", "2a", 0, 0, 0], ["Cr", "4l", 0, 0.5, 0.2427], ["Mo", "2d", 0, 0, 0.5], ["O", "4g", 0.303, 0, 0], ["O", "4h", 0.3038, 0, 0.5], ["O", "8n", 0, 0.1947, 0.2452]], "relaxed_in": "r²SCAN+U (U = 1.7 eV on Mn, 1 eV on Cr and 2.7 eV on Mo)", "starting_structure": "a calculated one from the Alexandria database"}, "values": {"magnetic_order": "ferromagnetic", "kind_of_order_is_decided_in_this_method": true, "net_moment_μB_per_formula_unit": 9.0, "magnetisation_T": 0.87, "site_moments_μB": {"Mn": 2.83, "Cr": 2.17, "Mo": 0.61, "O1": -0.13, "O2": -0.06, "O3": -0.06}, "spin_polarisation_at_fermi_level_percent": 100, "whole_band_gap_of_the_insulating_spin_eV": 2.65, "list_of_orders": [{"order": "parallel spins", "energy_meV_per_magnetic_atom": 0}, {"order": "spins opposed in none of the Cr–Cr pairs at 2.89 Å, none of the Mn–Mo pairs at 2.98 Å, half of the Cr–Mn pairs at 3.48 Å and none at 3.50 Å", "energy_meV_per_magnetic_atom": 16.3}, {"order": "Cr and Mo opposed to Mn (spins opposed in none of the Cr–Cr pairs at 2.89 Å, all of the Mn–Mo pairs at 2.98 Å, all of the Cr–Mn pairs at 3.48 Å and all at 3.50 Å)", "energy_meV_per_magnetic_atom": 29}, {"order": "Cr opposed to Mn and Mo (spins opposed in none of the Cr–Cr pairs at 2.89 Å, none of the Mn–Mo pairs at 2.98 Å, all of the Cr–Mn pairs at 3.48 Å and all at 3.50 Å) (0.4 μB on Mo)", "energy_meV_per_magnetic_atom": 36}, {"order": "Mn and Cr opposed to Mo (spins opposed in none of the Cr–Cr pairs at 2.89 Å, all of the Mn–Mo pairs at 2.98 Å, none of the Cr–Mn pairs at 3.48 Å and none at 3.50 Å) (0.4 μB on Mo)", "energy_meV_per_magnetic_atom": 68}, {"order": "spins opposed in all of the Cr–Cr pairs at 2.89 Å, half of the Mn–Mo pairs at 2.98 Å, half of the Cr–Mn pairs at 3.48 Å and half at 3.50 Å", "energy_meV_per_magnetic_atom": 76}]}, "ground_state": {"method": "r²SCAN+U", "program": "dft", "energy_above_hull_meV_per_atom": 38}, "notes_on_the_results": {"notes": ["By their coarse meshes of k-points, the list's energies can be several meV off.", "This is the lowest state found from 23 collinear starts. The list's distances and energies, per Mn or Cr or Mo atom, are from rougher runs with fewer k-points, on the structure relaxed from parallel spins. An order that turns over less often, as with two layers up and two down, or unevenly, as with one spin in four, lies closer to parallel spins, at +16.3 meV per Mn or Cr or Mo atom in the rougher runs, but isn't counted as the best other state. The list leaves out further states, from +29 up.", "The electrons with a U may settle in several states, and this is the lowest that a search found in this cell.", "It is a half-metal, with its gap in the minority spin.", "The crystal comes out as a metal with its U, which suits insulators: a U favours moments, and an order of charges or orbitals that would open a gap can be missed."]}}